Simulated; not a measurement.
{"formula": "Ca3ZnGa2", "space_group": "Cmmm", "property": "orbital make-up of the electronic states", "method": {"name": "r²SCAN, with Löwdin's projections of the states", "program": "our DFT code", "known_error": "In our tests on 61 crystals, our DFT code and VASP agreed within 0.05 eV on a centre and 1 point on a share nine times in ten, but another choice of orbitals often changes a share by 10 to 60% of itself, and typically moves a centre by 0.1 eV, or by 0.3 for an early metal's d and 0.7 for a metal's p."}, "notes": ["Our DFT code projects the states on free atoms' orbitals, made orthogonal by Löwdin's method, and our own script averages over energy, so counts and shares are approximate.", "A shell's centre is the mean energy of the middle 80% of its filled states, over all its element's atoms, and its marks are the means around their 10% and 90% points. Its count includes its share of the bonds, so a formally empty shell has one too.", "In our tests against measurement (in arXiv:1505.05245 and arXiv:2007.11150), r²SCAN put the d states of Zn and Cd 1.6 to 3.2 eV too high.", "Energies are from the Fermi level, and states are counted down to −17 eV. A shell may have gaps between its marks, so its centre is a mean and needn't be a level. Weight in a distant band can pull a mark far out, and the centre too.", "Densities of states are of both spins, and are converged to about 5%, except beside narrow peaks and in dips. Those at the Fermi level are averaged over about 0.1 eV, so beside a steep edge they take in its tail.", "The rest of the states lies in shells that aren't named, such as most elements' outer s, or in no orbital, as between the atoms. Most metals' empty p shells aren't projected on, so their neighbours' counts and shares take in part of that weight.", "The empty d shell of Ca is projected on for the shares, and not for the counts.", "The d shell of Ca is wide enough to take in part of the neighbours' states, so its weight at the Fermi level can be too high."], "values": {"filled_shells": {"Zn 3d": {"electrons_per_atom": 10.0, "centre_eV": -7.18, "lower_mark_eV": -7.2, "upper_mark_eV": -7.1}, "Ga 4s": {"electrons_per_atom": 1.6, "centre_eV": -5.79, "lower_mark_eV": -7.1, "upper_mark_eV": -3.0}, "Ga 4p": {"electrons_per_atom": 2.9, "centre_eV": -1.38, "lower_mark_eV": -3.9, "upper_mark_eV": -0.3}}, "states_at_the_fermi_level_per_eV_per_atom": 0.49, "mean_states_per_eV_per_atom_in_ranges_from_the_fermi_level": {"−1.5 to 0 eV": 0.63, "−0.3 to 0 eV": 0.54, "0 to 0.3 eV": 0.46, "0 to 1.5 eV": 0.43}, "shares_at_the_fermi_level_percent": {"Ga 4p": 41, "Ca 3d": 40, "Ga 4s": 2, "the rest": 17}, "states_at_the_fermi_level_per_eV_per_atom_of_its_element": {"Ca 3d": 0.38, "Zn 3d": 0.006, "Ga 4s": 0.033, "Ga 4p": 0.6}}, "structure": {"cell": {"a": 5.181, "b": 15.55, "c": 3.622}, "sites": [["Ca", "2a", 0, 0, 0], ["Ca", "4i", 0, 0.333, 0], ["Zn", "2c", 0.5, 0, 0.5], ["Ga", "4j", 0, 0.1656, 0.5]], "relaxed_in": "r²SCAN", "starting_structure": "a calculated one from the Alexandria database"}, "ground_state": {"method": "r²SCAN", "program": "our DFT code", "energy_above_hull_meV_per_atom": 52, "magnetic_order": "none"}, "notes_on_the_results": {"notes": ["Within 1.5 eV of the Fermi level the density of states, per eV and atom and averaged over about 0.1 eV, is highest (0.83) at −1.05 eV. It stays above half of that from −1.73 to +0.62 eV, which reaches beyond those 1.5 eV. Within 1.5 eV of the Fermi level it is lowest (0.37) at +0.90 eV."]}, "run_times": {"this_property": ["Our DFT code, r²SCAN single point with density of states, 2 runs (6 atoms, 490 k-points, 3,528-point k-mesh for the density of states): 26 to 33 s each on 16 vCPUs (Intel Xeon).", "Of these, the runs added for the analysis of the shells (methods run: r²SCAN) used 8.8 vCPU-minutes.", "Of these, the runs added for the analysis of the Fermi level (methods run: r²SCAN) used 6.9 vCPU-minutes.", "A calculation may also rest on runs that weren't added for it."]}}